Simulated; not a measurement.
{"material": "Ca₀.₅Pb₀.₅SnO₃/PbSnO₃ on PbSnO₃(001)", "family": "junctions of perovskite oxides", "design": {"substrate": "PbSnO3", "face": "001", "first": "Ca0.5Pb0.5SnO3", "second": "PbSnO3"}, "junction": "Ca₀.₅Pb₀.₅SnO₃/PbSnO₃ on PbSnO₃(001)", "structure": "perovskite", "substrate": "PbSnO₃", "face": "(001)", "method": {"program": "dft", "version": "0.2.0 for most permittivities and relaxations of superlattices", "settings": "PAW at 520 eV. Each layer is relaxed in r²SCAN as a strained bulk crystal. Its band edges are those of a dielectric-dependent hybrid, which is PBE0 with its share of exact exchange set once to the inverse of the layer's electronic permittivity in r²SCAN. r²SCAN adds the shifts from a finer k-mesh and from spin–orbit coupling. The potentials at the atoms of an r²SCAN superlattice line up the two layers, whose middles are held while the interfaces relax, and the barriers are the mean of its two interfaces'."}, "check_against_measurements": {"summary": "The barrier for holes was compared with five measured junctions (Schafranek et al., 2011; Treske et al., 2015; Baniecki et al., 2017; Kim et al., 2019; Hoffmann et al., 2026), which are too few for a verdict. Two of the five are photoemission values that their authors think 0.3 and 0.4 eV too small, and two more junctions were left out since laboratories disagree. Its mean error was 0.58 eV in a value, more than the measured values' mean size of 0.34 eV, and 0.43 eV in a change between two junctions, which beats predicting no change (0.73 eV) only through one of the five. Two barriers calculated as 1.1 eV were measured as 0.16 and 0.30 eV, and one calculated as −0.54 eV as 0.15 eV. HSE06, which hadn't been chosen beforehand, did better on the same five, with 0.37 eV in a value and 0.16 eV in a change. The barrier for electrons did worse than predicting no change, with a mean error of 1.2 eV on six junctions, whose values were derived from valence offsets and gaps, or from tunnelling fits that their authors call underestimates (Kim et al., 2017 and 2019; Cho et al., 2021). Alloys and the gaps are unchecked.", "properties": {"barrier for holes": {"bar": "missed, with too few cases, an error in a change of 0.43 eV, against a bar of 0.35 and 0.73 for predicting no change, and an error in a value of 0.58 eV, against a bar of 0.17", "least_change_taken_as_resolved": "0.75 eV"}}, "failed": {"barrier for electrons": "an error in a change of 0.83 eV, against a bar of 0.13 and 0.27 for predicting no change"}}, "warnings": "An alloy is one small ordered cell, the interfaces are undoped, and the atoms don't vibrate. Whether a layer could be grown, or would relax its strain, separate or take another structure, is untested. Each bulk layer keeps a centre of inversion, so a ferroelectric is calculated unpolarised. The superlattice's free planes can polarise. In five junctions with a titanate, barring their moves in the plane changed the r²SCAN line-up by up to 0.05 eV. Relaxed in the DFT code's r²SCAN, eleven alloys' lattice constants lay from 0.1% below to 0.8% above the interpolated ones, so an alloy's strains can be out by that much. Two B cations in equal amounts are in rock-salt order, whose gap may be far from a random alloy's. The layers share an AO plane at one interface and a BO₂ plane at the other, and the barriers are the mean of the two. Those planes leave no charge even where the cations' valences differ, so any electron gas is left out.", "definitions": "The barrier for electrons is the second layer's conduction edge less the first's, and that for holes is the first's valence edge less the second's. Of the four methods, the last is the result, and the only one that the check against measurements speaks of. The substrate only sets the lattice in the plane. Strain is positive under tension, against a lattice that in an alloy is interpolated linearly between calculated ones.", "barriers_from_the_first_layer_into_the_second_eV": {"r²SCAN": {"electrons": -0.169, "holes": 0.175}, "HSE06": {"electrons": -0.163, "holes": 0.204}, "dielectric-dependent hybrid": {"electrons": -0.256, "holes": 0.043}, "that hybrid with spin–orbit coupling": {"electrons": -0.277, "holes": 0.062}}, "calculated_alignment": "between straddling and staggered, as one barrier is under 0.1 eV", "layers": [{"material": "Ca₀.₅Pb₀.₅SnO₃", "is_an_ordered_model_of_an_alloy": true, "strains_along_the_cell_vectors_in_the_plane_percent": [1.46, 1.46], "principal_strains_in_the_plane_percent": [1.46, 1.46], "strain_along_the_growth_percent": -1.1, "mean_bonds_A": {"Sn–O": 2.078}, "mean_B_O_B_angles_degrees": {"in the plane": 154.2, "across the plane": 150.1}, "electronic_permittivity_r2scan": 4.75, "share_of_exact_exchange": 0.21, "orbitals_of_the_edges_r2scan": {"valence": {"O 2s": 0.005, "O 2p": 0.73, "Sn 5p": 0.007, "Pb 6s": 0.249, "Pb 6p": 0.006}, "conduction": {"O 2s": 0.136, "O 2p": 0.292, "Sn 5s": 0.494, "Ca 4s": 0.022, "Pb 6s": 0.049}}, "gap_eV": {"r²SCAN": 2.185, "HSE06": 2.837, "dielectric-dependent hybrid": 3.234, "that hybrid with spin–orbit coupling": 3.217}, "structure_before_relaxing_A": {"symbols": ["O", "O", "O", "O", "O", "O", "O", "O", "O", "O", "O", "O", "Sn", "Sn", "Sn", "Sn", "Ca", "Pb", "Ca", "Pb"], "cell": [[5.759, 0.0, 0.0], [0.0, 5.759, 0.0], [0.0, 0.0, 7.957386]], "positions": [[1.295775, 1.583725, -0.198937], [4.175275, 1.295775, 0.198937], [1.583725, 4.463225, -0.198937], [4.463225, 4.175275, 0.198937], [0.287947, 0.0, 1.989347], [2.591553, 2.8795, 1.989347], [1.295775, 1.583725, 4.17763], [4.175275, 1.295775, 3.779757], [1.583725, 4.463225, 4.17763], [4.463225, 4.175275, 3.779757], [-0.287947, 0.0, 5.96804], [3.167447, 2.8795, 5.96804], [0.0, 0.0, 0.0], [2.8795, 2.8795, 0.0], [0.0, 0.0, 3.978693], [2.8795, 2.8795, 3.978693], [2.8795, 0.0, 1.989347], [0.0, 2.8795, 1.989347], [2.8795, 0.0, 5.96804], [0.0, 2.8795, 5.96804]]}, "structure_after_relaxing_A": {"symbols": ["O", "O", "O", "O", "O", "O", "O", "O", "O", "O", "O", "O", "Sn", "Sn", "Sn", "Sn", "Ca", "Pb", "Ca", "Pb"], "cell": [[5.759, 0.0, 0.0], [0.0, 5.759, 0.0], [0.0, 0.0, 7.93861]], "positions": [[1.283371, 1.588565, 7.576241], [4.082299, 1.213579, 0.39437], [1.676701, 4.545421, 7.54424], [4.475629, 4.170435, 0.362369], [0.563747, 0.019659, 1.984652], [2.441784, 3.110432, 1.984652], [1.283371, 1.588565, 4.331674], [4.082299, 1.213579, 3.574935], [1.676701, 4.545421, 4.363675], [4.475629, 4.170435, 3.606936], [5.195253, -0.019659, 5.953957], [3.317216, 2.648568, 5.953957], [-0.0, -0.0, -0.0], [2.8795, 2.8795, -0.0], [-0.0, -0.0, 3.969305], [2.8795, 2.8795, 3.969305], [2.939804, -0.230548, 1.984652], [-0.083142, 2.759297, 1.984652], [2.819196, 0.230548, 5.953957], [0.083142, 2.999703, 5.953957]]}}, {"material": "PbSnO₃", "is_an_ordered_model_of_an_alloy": false, "strains_along_the_cell_vectors_in_the_plane_percent": [0.0, 0.0], "principal_strains_in_the_plane_percent": [0.0, 0.0], "strain_along_the_growth_percent": -0.24, "mean_bonds_A": {"Sn–O": 2.066}, "mean_B_O_B_angles_degrees": {"in the plane": 160.4, "across the plane": 159.3}, "electronic_permittivity_r2scan": 5.58, "share_of_exact_exchange": 0.179, "orbitals_of_the_edges_r2scan": {"valence": {"O 2p": 0.794, "Pb 6s": 0.194, "Pb 6p": 0.005}, "conduction": {"O 2s": 0.125, "O 2p": 0.263, "Sn 5s": 0.56, "Pb 6s": 0.045, "Pb 6p": 0.006}}, "gap_eV": {"r²SCAN": 2.191, "HSE06": 2.878, "dielectric-dependent hybrid": 3.022, "that hybrid with spin–orbit coupling": 3.003}, "structure_before_relaxing_A": {"symbols": ["O", "O", "O", "O", "O", "O", "O", "O", "O", "O", "O", "O", "Sn", "Sn", "Sn", "Sn", "Pb", "Pb", "Pb", "Pb"], "cell": [[5.759, 0.0, 0.0], [0.0, 5.759, 0.0], [0.0, 0.0, 8.144]], "positions": [[1.295775, 1.583725, -0.203611], [4.175275, 1.295775, 0.203611], [1.583725, 4.463225, -0.203611], [4.463225, 4.175275, 0.203611], [0.287934, 0.0, 2.036], [2.591566, 2.8795, 2.036], [1.295775, 1.583725, 4.275611], [4.175275, 1.295775, 3.868389], [1.583725, 4.463225, 4.275611], [4.463225, 4.175275, 3.868389], [-0.287934, 0.0, 6.108], [3.167434, 2.8795, 6.108], [0.0, 0.0, 0.0], [2.8795, 2.8795, 0.0], [0.0, 0.0, 4.072], [2.8795, 2.8795, 4.072], [2.8795, 0.0, 2.036], [0.0, 2.8795, 2.036], [2.8795, 0.0, 6.108], [0.0, 2.8795, 6.108]]}, "structure_after_relaxing_A": {"symbols": ["O", "O", "O", "O", "O", "O", "O", "O", "O", "O", "O", "O", "Sn", "Sn", "Sn", "Sn", "Pb", "Pb", "Pb", "Pb"], "cell": [[5.759, 0.0, 0.0], [0.0, 5.759, 0.0], [0.0, 0.0, 8.124748]], "positions": [[1.300225, 1.57681, 7.831419], [4.179725, 1.30269, 0.293329], [1.579275, 4.45631, 7.831419], [4.458775, 4.18219, 0.293329], [0.369822, 0.029134, 2.031187], [2.509678, 2.908634, 2.031187], [1.300225, 1.57681, 4.355703], [4.179725, 1.30269, 3.769045], [1.579275, 4.45631, 4.355703], [4.458775, 4.18219, 3.769045], [5.389178, -0.029134, 6.093561], [3.249322, 2.850366, 6.093561], [0.0, -0.0, 0.0], [2.8795, 2.8795, 0.0], [0.0, -0.0, 4.062374], [2.8795, 2.8795, 4.062374], [2.92934, -0.06949, 2.031187], [-0.04984, 2.81001, 2.031187], [2.82966, 0.06949, 6.093561], [0.04984, 2.94899, 6.093561]]}}], "superlattice": {"thicknesses_A": {"Ca₀.₅Pb₀.₅SnO₃": 21.8, "PbSnO₃": 26.4}, "atoms_held": [1, 3, 6, 8, 11, 14, 17, 20, 23, 26, 29, 31, 34, 36, 39, 42, 45, 48, 51, 53, 56, 59, 63, 66, 70, 73, 76, 79, 82, 85, 89, 92, 95, 98, 102, 105, 108, 111, 115, 118], "structure_before_relaxing_A": {"symbols": ["O", "O", "O", "O", "O", "O", "O", "O", "O", "O", "O", "O", "O", "O", "O", "O", "O", "O", "O", "O", "O", "O", "O", "O", "O", "O", "O", "O", "O", "O", "O", "O", "O", "Sn", "Sn", "Sn", "Sn", "Sn", "Sn", "Sn", "Sn", "Sn", "Sn", "Sn", "Ca", "Ca", "Ca", "Pb", "Pb", "Pb", "Ca", "Ca", "Pb", "Pb", "Pb", "O", "O", "O", "O", "O", "O", "O", "O", "O", "O", "O", "O", "O", "O", "O", "O", "O", "O", "O", "O", "O", "O", "O", "O", "O", "O", "O", "O", "O", "O", "O", "O", "O", "O", "O", "O", "O", "O", "O", "Sn", "Sn", "Sn", "Sn", "Sn", "Sn", "Sn", "Sn", "Sn", "Sn", "Sn", "Sn", "Sn", "Pb", "Pb", "Pb", "Pb", "Pb", "Pb", "Pb", "Pb", "Pb", "Pb", "Pb", "Pb", "Pb"], "cell": [[5.759, 0.0, 0.0], [0.0, 5.759, 0.0], [0.0, 0.0, 48.236608]], "positions": [[1.283371, 1.588565, 47.87424], [1.283371, 1.588565, 7.576241], [1.283371, 1.588565, 15.514851], [4.082299, 1.213579, 8.33298], [4.082299, 1.213579, 16.27159], [1.676701, 4.545421, 47.842239], [1.676701, 4.545421, 7.54424], [1.676701, 4.545421, 15.48285], [4.475629, 4.170435, 8.300979], [4.475629, 4.170435, 16.239589], [0.563747, 0.019659, 1.984652], [0.563747, 0.019659, 9.923262], [0.563747, 0.019659, 17.861872], [2.441784, 3.110432, 1.984652], [2.441784, 3.110432, 9.923262], [2.441784, 3.110432, 17.861872], [1.283371, 1.588565, 4.331674], [1.283371, 1.588565, 12.270284], [1.283371, 1.588565, 20.208894], [4.082299, 1.213579, 3.574935], [4.082299, 1.213579, 11.513545], [4.082299, 1.213579, 19.452155], [1.676701, 4.545421, 4.363675], [1.676701, 4.545421, 12.302285], [1.676701, 4.545421, 20.240895], [4.475629, 4.170435, 3.606936], [4.475629, 4.170435, 11.545546], [4.475629, 4.170435, 19.484156], [5.195253, 5.739341, 5.953957], [5.195253, 5.739341, 13.892567], [3.317216, 2.648568, 5.953957], [3.317216, 2.648568, 13.892567], [3.317216, 2.648568, 21.831177], [0.0, 0.0, 0.0], [0.0, 0.0, 7.93861], [0.0, 0.0, 15.87722], [2.8795, 2.8795, 7.93861], [2.8795, 2.8795, 15.87722], [0.0, 0.0, 3.969305], [0.0, 0.0, 11.907915], [0.0, 0.0, 19.846525], [2.8795, 2.8795, 3.969305], [2.8795, 2.8795, 11.907915], [2.8795, 2.8795, 19.846525], [2.939804, 5.528452, 1.984652], [2.939804, 5.528452, 9.923262], [2.939804, 5.528452, 17.861872], [5.675858, 2.759297, 1.984652], [5.675858, 2.759297, 9.923262], [5.675858, 2.759297, 17.861872], [2.819196, 0.230548, 5.953957], [2.819196, 0.230548, 13.892567], [0.083142, 2.999703, 5.953957], [0.083142, 2.999703, 13.892567], [0.083142, 2.999703, 21.831177], [1.300225, 1.57681, 23.569036], [1.300225, 1.57681, 31.693784], [1.300225, 1.57681, 39.818532], [4.179725, 1.30269, 24.155693], [4.179725, 1.30269, 32.280441], [4.179725, 1.30269, 40.40519], [4.179725, 1.30269, 0.293329], [1.579275, 4.45631, 23.569036], [1.579275, 4.45631, 31.693784], [1.579275, 4.45631, 39.818532], [4.458775, 4.18219, 24.155693], [4.458775, 4.18219, 32.280441], [4.458775, 4.18219, 40.40519], [4.458775, 4.18219, 0.293329], [0.369822, 0.029134, 25.893551], [0.369822, 0.029134, 34.0183], [0.369822, 0.029134, 42.143047], [2.509678, 2.908634, 25.893551], [2.509678, 2.908634, 34.0183], [2.509678, 2.908634, 42.143047], [1.300225, 1.57681, 28.218068], [1.300225, 1.57681, 36.342816], [1.300225, 1.57681, 44.467564], [4.179725, 1.30269, 27.631409], [4.179725, 1.30269, 35.756158], [4.179725, 1.30269, 43.880906], [1.579275, 4.45631, 28.218068], [1.579275, 4.45631, 36.342816], [1.579275, 4.45631, 44.467564], [4.458775, 4.18219, 27.631409], [4.458775, 4.18219, 35.756158], [4.458775, 4.18219, 43.880906], [5.389178, 5.729866, 21.831177], [5.389178, 5.729866, 29.955925], [5.389178, 5.729866, 38.080674], [5.389178, 5.729866, 46.205421], [3.249322, 2.850366, 29.955925], [3.249322, 2.850366, 38.080674], [3.249322, 2.850366, 46.205421], [0.0, 0.0, 23.862364], [0.0, 0.0, 31.987112], [0.0, 0.0, 40.11186], [2.8795, 2.8795, 23.862364], [2.8795, 2.8795, 31.987112], [2.8795, 2.8795, 40.11186], [2.8795, 2.8795, -0.0], [0.0, 0.0, 27.924738], [0.0, 0.0, 36.049486], [0.0, 0.0, 44.174234], [2.8795, 2.8795, 27.924738], [2.8795, 2.8795, 36.049486], [2.8795, 2.8795, 44.174234], [2.92934, 5.68951, 25.893551], [2.92934, 5.68951, 34.0183], [2.92934, 5.68951, 42.143047], [5.70916, 2.81001, 25.893551], [5.70916, 2.81001, 34.0183], [5.70916, 2.81001, 42.143047], [2.82966, 0.06949, 21.831177], [2.82966, 0.06949, 29.955925], [2.82966, 0.06949, 38.080674], [2.82966, 0.06949, 46.205421], [0.04984, 2.94899, 29.955925], [0.04984, 2.94899, 38.080674], [0.04984, 2.94899, 46.205421]]}, "structure_after_relaxing_A": {"symbols": ["O", "O", "O", "O", "O", "O", "O", "O", "O", "O", "O", "O", "O", "O", "O", "O", "O", "O", "O", "O", "O", "O", "O", "O", "O", "O", "O", "O", "O", "O", "O", "O", "O", "Sn", "Sn", "Sn", "Sn", "Sn", "Sn", "Sn", "Sn", "Sn", "Sn", "Sn", "Ca", "Ca", "Ca", "Pb", "Pb", "Pb", "Ca", "Ca", "Pb", "Pb", "Pb", "O", "O", "O", "O", "O", "O", "O", "O", "O", "O", "O", "O", "O", "O", "O", "O", "O", "O", "O", "O", "O", "O", "O", "O", "O", "O", "O", "O", "O", "O", "O", "O", "O", "O", "O", "O", "O", "O", "O", "Sn", "Sn", "Sn", "Sn", "Sn", "Sn", "Sn", "Sn", "Sn", "Sn", "Sn", "Sn", "Sn", "Pb", "Pb", "Pb", "Pb", "Pb", "Pb", "Pb", "Pb", "Pb", "Pb", "Pb", "Pb", "Pb"], "cell": [[5.759, 0.0, 0.0], [0.0, 5.759, 0.0], [0.0, 0.0, 48.236608]], "positions": [[1.248921, 1.611675, 47.91865], [1.283371, 1.588565, 7.576241], [1.277255, 1.592083, 15.512172], [4.082299, 1.213579, 8.33298], [4.075977, 1.204084, 16.26436], [1.610413, 4.486975, 47.9222], [1.676701, 4.545421, 7.54424], [1.682284, 4.549344, 15.49015], [4.475629, 4.170435, 8.300979], [4.475899, 4.167476, 16.234223], [0.548357, 0.020836, 1.989147], [0.563747, 0.019659, 9.923262], [0.552397, 0.016593, 17.848963], [2.453897, 3.09011, 1.985226], [2.441784, 3.110432, 9.923262], [2.450483, 3.090025, 17.852215], [1.276939, 1.591211, 4.329715], [1.283371, 1.588565, 12.270284], [1.260252, 1.59907, 20.157183], [4.074769, 1.20285, 3.578364], [4.082299, 1.213579, 11.513545], [4.095981, 1.225353, 19.458004], [1.68006, 4.547704, 4.350305], [1.676701, 4.545421, 12.302285], [1.596897, 4.474183, 20.15586], [4.474597, 4.167664, 3.609254], [4.475629, 4.170435, 11.545546], [4.433895, 4.19386, 19.496214], [5.195485, 5.738268, 5.956103], [5.195253, 5.739341, 13.892567], [3.316477, 2.646827, 5.954229], [3.317216, 2.648568, 13.892567], [3.264076, 2.839944, 21.858433], [-0.007288, -0.003846, 0.005875], [0.0, 0.0, 7.93861], [-0.003799, 0.001592, 15.870823], [2.8795, 2.8795, 7.93861], [2.882568, 2.873017, 15.873115], [-0.005547, 0.000809, 3.97188], [0.0, 0.0, 11.907915], [-0.008239, -0.001561, 19.8273], [2.882703, 2.87273, 3.968808], [2.8795, 2.8795, 11.907915], [2.870442, 2.854219, 19.843758], [2.92975, 5.511862, 1.999404], [2.939804, 5.528452, 9.923262], [2.931397, 5.513427, 17.836257], [5.691169, 2.773264, 1.964373], [5.675858, 2.759297, 9.923262], [5.688813, 2.777945, 17.874001], [2.819187, 0.228055, 5.950672], [2.819196, 0.230548, 13.892567], [0.083731, 3.000386, 5.9524], [0.083142, 2.999703, 13.892567], [0.062481, 2.969395, 21.890516], [1.303072, 1.574223, 23.591558], [1.300225, 1.57681, 31.693784], [1.302023, 1.574857, 39.819211], [4.194121, 1.320781, 24.199167], [4.179725, 1.30269, 32.280441], [4.181567, 1.306307, 40.40541], [4.091169, 1.220415, 0.373827], [1.561795, 4.441418, 23.583609], [1.579275, 4.45631, 31.693784], [1.575609, 4.454373, 39.817023], [4.446477, 4.195215, 24.18144], [4.458775, 4.18219, 32.280441], [4.452498, 4.188157, 40.403732], [4.44171, 4.187175, 0.335248], [0.372185, 0.03121, 25.909604], [0.369822, 0.029134, 34.0183], [0.369351, 0.021494, 42.143689], [2.50685, 2.903607, 25.910995], [2.509678, 2.908634, 34.0183], [2.510669, 2.91817, 42.142275], [1.312926, 1.565137, 28.234931], [1.300225, 1.57681, 36.342816], [1.296888, 1.579562, 44.460781], [4.192182, 1.318691, 27.638555], [4.179725, 1.30269, 35.756158], [4.193192, 1.318087, 43.864096], [1.563786, 4.444554, 28.234488], [1.579275, 4.45631, 36.342816], [1.568981, 4.44667, 44.473151], [4.441008, 4.200811, 27.64056], [4.458775, 4.18219, 35.756158], [4.448369, 4.192187, 43.87825], [5.371462, 5.729348, 21.855151], [5.386938, 5.735888, 29.961936], [5.389178, 5.729866, 38.080674], [5.37846, 5.738702, 46.21011], [3.250575, 2.846325, 29.961698], [3.249322, 2.850366, 38.080674], [3.258516, 2.86844, 46.206923], [-0.004503, 0.006198, 23.883753], [0.0, 0.0, 31.987112], [-0.000251, 0.001494, 40.112544], [2.880318, 2.879137, 23.886622], [2.8795, 2.8795, 31.987112], [2.878212, 2.880097, 40.11173], [2.871384, 2.851631, -0.009773], [-0.000101, 0.001858, 27.935353], [0.0, 0.0, 36.049486], [-0.00435, 0.003242, 44.174945], [2.876961, 2.883269, 27.935745], [2.8795, 2.8795, 36.049486], [2.881108, 2.873757, 44.1718], [2.93389, 5.703223, 25.913766], [2.92934, 5.68951, 34.0183], [2.930192, 5.685944, 42.139195], [5.704218, 2.816852, 25.911638], [5.70916, 2.81001, 34.0183], [5.706319, 2.816674, 42.142032], [2.819966, 0.056755, 21.842971], [2.828449, 0.071897, 29.960964], [2.82966, 0.06949, 38.080674], [2.820761, 0.026822, 46.220806], [0.050147, 2.944988, 29.961625], [0.04984, 2.94899, 38.080674], [0.05894, 2.949706, 46.172267]]}}, "run_times": ["r²SCAN relaxation of a strained layer in the DFT code, 4 runs (20 atoms): 30 to 63 s each on 16 vCPUs (AMD EPYC).", "r²SCAN bands and permittivity of a strained layer in the DFT code, 2 runs (20 atoms): 135 to 383 s each on 16 vCPUs (AMD EPYC, Intel Xeon).", "r²SCAN, HSE06, dielectric-dependent hybrid and spin–orbit levels of a strained layer in the DFT code, 2 runs (20 atoms): 162 to 175 s each on 16 vCPUs (AMD EPYC, Intel Xeon).", "r²SCAN relaxation of the superlattice (120 atoms): 262 s on 16 vCPUs (Intel Xeon)."]}